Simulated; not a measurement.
{"formula": "VOTe", "space_group": "Pmmn", "property": "magnetocrystalline anisotropy and orbital moments", "method": {"name": "r²SCAN with spin–orbit coupling, by second variation with a local stand-in for r²SCAN's exchange–correlation kernel in the spins' response", "program": "dft", "known_error": "On 20 ferromagnetic metals in our tests, given their measured structures and orders, it had the measured easy direction for 15 and the anisotropy constant within a factor of two for 10, but another order can reverse its sign."}, "notes": ["These values belong to the calculated collinear order, which may well not be the real one, and another order would have others.", "The finest k-mesh has 1,600 points, with 121 empty bands and a smearing of 0.1 eV.", "The remaining notes are on the crystal's structure and ground state.", "Without a U, r²SCAN+rVV10 can turn an insulating oxide or halide with moments into a metal.", "r²SCAN+rVV10 can give a metal moments that are too large, or that the real one lacks, and can choose the wrong order."], "caution": "The crystal's structure or ground state is in some doubt; see the notes after the results.", "structure": {"origin_choice": 2, "cell": {"a": 3.228, "b": 3.567, "c": 9.137}, "sites": [["V", "2a", 0.25, 0.25, 0.1135], ["O", "2b", 0.25, 0.75, 0.0086], ["Te", "2a", 0.25, 0.25, 0.6878]], "relaxed_in": "r²SCAN+rVV10", "starting_structure": "a calculated one from the Alexandria database"}, "values": {"anisotropy_constant_MJ_per_m3": null}, "ground_state": {"method": "r²SCAN+rVV10", "program": "dft", "energy_above_hull_meV_per_atom": 167, "magnetic_order": "ferromagnetic", "kind_of_order_is_decided_in_this_method": false}, "notes_on_the_results": {"notes": ["None of the figures below is given as a value, since it is an oxide or a halide that comes out as a metal, which is often false and then spoils the anisotropy.", "Spin–orbit coupling is added to the collinear state by second variation. In r²SCAN the spin moments within atomic spheres are V 1.38, O −0.04, Te −0.19 μB. The net spin moment gives μ₀M = 0.34 T.", "The easiest direction comes out as b. Spins along c cost 0.361 meV per magnetic atom more, and along a, the hardest, 0.650. The barrier between the first two is K = 1.10 MJ/m³, to within about 0.28 from the k-points and their smearing.", "Orbital moments within atomic spheres, in second variation, with the spins along b and then along c, and positive where parallel to the atom's spin: V −0.002 and −0.021; Te 0.011 and 0.007 μB.", "The remaining notes are on the crystal's structure and ground state.", "The crystal's relaxation began in space group P4/nmm with 6 atoms in the primitive cell, and didn't keep that symmetry.", "The magnetic order is undecided, since the lowest states are too close to rank with confidence."]}, "run_times": {"this_property": ["r²SCAN single point with force-theorem magnetic anisotropy, 2 runs (12 atoms, 200 k-points, spin-polarised): 53 s and 3.9 min (1,600-point k-mesh for the non-self-consistent bands) on 16 vCPUs (AMD EPYC).", "pymatgen, Ewald sums of magnetic dipoles: 2 s on 4 vCPUs (AMD EPYC).", "Together these used 77 vCPU-minutes."]}}